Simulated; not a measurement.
{"formula": "GaAlSb2", "space_group": "R3m", "property": "doping limits", "method": {"name": "r²SCAN+rVV10 supercells of the charged native defects, at one k-point, corrected for their size, and set against HSE06's band edges", "program": "VASP 6.6.1, with our DFT code for the band edges and the permittivity, and pydefect 0.10.1 for the correction", "known_error": "Where two crystals' limits differed by 0.75 eV or more, the one with the lower value had reached the higher measured carrier density in 26 of 26 p-type pairs, mostly against three oxides, and 36 of 47 n-type ones, and in wide gaps the limits can be too hopeful by 0.7 eV or more."}, "notes": ["The limits are from vacancies of Ga, Al and Sb; interstitial Ga, Al and Sb; the antisites Sb on Ga, Sb on Al, Ga on Sb, Ga on Al and Al on Sb. Net charges are in brackets, with any spin. With its electrons paired, each is taken at its usual charges, or, if it has none, at growing charges of both signs, up to one that is too great for it, and beyond 4 only as far as its ions' full charges lead. Unpaired electrons are tried where one of those states has a level for them. A listed state needn't be the defect's stable one anywhere in the gap, and at a high charge may include carriers that the host traps beside it. The supercell has 48 atoms, and its images lie 11.5 Å apart. There, at one mean-value k-point, away from Γ, VASP relaxed 52 defect structures with PBEsol, and then, with r²SCAN+rVV10, each defect's best at each charge that it held. A relaxation stops, often at its first step in the second functional, once it is predicted to gain under 4 meV more in the first or 8 meV in the second, and that gain is counted. One that runs out of steps may have up to 50 meV left. The size correction (after Kumagai and Oba) uses a static permittivity of 13.6 to 13.8 by axis.", "A limit is the Fermi level at which the first of these native defects costs nothing, and says nothing of whether a dopant dissolves or is shallow.", "The remaining notes are on the crystal's structure and ground state.", "Without spin–orbit coupling, a narrow gap in r²SCAN+rVV10 of a compound of Sb, Te, Hg or Tl can be too wide as well as too narrow.", "With spin–orbit coupling a gap in r²SCAN+rVV10 is usually too narrow, so it needn't be nearer the real one than the gap without."], "caution": "Some of these results are doubtful; see the notes after them.", "structure": {"cell": {"a": 4.338, "c": 21.234}, "sites": [["Ga", "3a", 0, 0, 0], ["Al", "3a", 0, 0, 0.4997], ["Sb", "3a", 0, 0, 0.1246], ["Sb", "3a", 0, 0, 0.6253]], "relaxed_in": "r²SCAN+rVV10", "starting_structure": "a calculated one from the Materials Project"}, "values": {"host_band_gap_eV": 1.05, "p_type_limit_above_valence_band_eV": -0.7, "n_type_limit_below_conduction_band_eV": -0.25, "growth_for_these_limits": "the best for each doping"}, "ground_state": {"method": "r²SCAN+rVV10", "program": "our DFT code", "energy_above_hull_meV_per_atom": 3, "magnetic_order": "none"}, "notes_on_the_results": {"notes": ["Aligned by the mean electrostatic potential, HSE06's valence-band top lies 0.17 eV below r²SCAN+rVV10's, and its conduction-band bottom 0.19 eV above r²SCAN+rVV10's, whose gap is 0.68 eV with the supercell's settings. These values leave out spin–orbit coupling, which narrows the ground state's gap by 0.21 eV. The chemical potentials are bounded by the crystal's competing phases, calculated in our DFT code with r²SCAN+rVV10 at 0 K. Any lower form of its own formula is ignored. These energies put the crystal 3 meV per atom above its competing phases of other formulas, which is within the functional's error, so it is taken as level with them, which narrows the chemical potentials' range or fixes them.", "p-type limit: −0.70 eV, counted from the valence-band top into the gap, and so inside the band. Only with the Fermi level there would Sb on Al (2+) cost nothing. This is with chemical potentials, counted from the elements at 0 K, of 0.00 eV for Ga, −0.06 eV for Al and −0.41 eV for Sb, in equilibrium with elemental Ga, solid AlSb from the Materials Project and solid GaSb from the Materials Project.", "In that growth, with the Fermi level at the valence-band top, the formation energies, in the order in which the donors would pin it, are 1.39 eV for Sb on Al (2+), 1.43 eV for Sb on Ga (2+), 2.44 eV for interstitial Al (3+), 3.08 eV for the Sb vacancy (3+), 2.21 eV for interstitial Al (2+, spin 1/2), 3.44 eV for interstitial Sb (3+), 3.19 eV for the Sb vacancy (2+, spin 1/2), 1.61 eV for interstitial Ga (+), 1.84 eV for Sb on Ga (+, spin 1/2), 1.85 eV for Sb on Al (+, spin 1/2), 3.74 eV for interstitial Sb (2+, spin 1/2), 2.18 eV for interstitial Al (+), 2.73 eV for the Sb vacancy (+) and 3.38 eV for interstitial Sb (+). Where a defect costs more at a greater charge, by these energies it never takes that charge with the Fermi level in the gap. Sb on Al (2+) has 4 Sb at 2.84 Å, where Al had 4 Sb at 2.66 Å.", "n-type limit: −0.25 eV, counted from the conduction-band bottom into the gap, and so inside the band. Only with the Fermi level there would the Ga vacancy (3−) and Ga on Sb (2−) cost nothing. By HSE06's edges that is too near the edge to tell whether n-type doping is hindered. This is with chemical potentials, counted from the elements at 0 K, of −0.30 eV for Ga, −0.36 eV for Al and −0.11 eV for Sb, in equilibrium with solid AlSb from the Materials Project and solid GaSb from the Materials Project.", "In that growth, with the Fermi level at the conduction-band bottom, the formation energies, in the order in which the acceptors would pin it, are 0.75 eV for the Ga vacancy (3−), 0.50 eV for Ga on Sb (2−), 0.80 eV for the Al vacancy (3−), 1.03 eV for Al on Sb (2−), 1.81 eV for the Sb vacancy (3−), 2.23 eV for the Sb vacancy (2−, spin 1/2), 3.77 eV for interstitial Sb (3−), 3.90 eV for interstitial Sb (2−, spin 1/2), 2.78 eV for the Sb vacancy (−) and 3.17 eV for interstitial Sb (−). Where a defect costs more at a greater charge, by these energies it never takes that charge with the Fermi level in the gap. Around the Ga vacancy (3−), its 4 nearest Sb (at first 2.65 Å away) move about 0.3 Å inwards.", "Interstitial Ga (3+) and interstitial Ga (2+) are left out, since each doesn't hold that charge here, and takes electrons from the valence band or from distant atoms. Ga on Al (2−) and Ga on Al (−) are left out, since each doesn't hold that charge here, and gives electrons to the conduction band or to distant atoms. Whether a defect holds a charge was tested only in PBEsol or r²SCAN, so a state that is left out might be held with the Fermi level between r²SCAN's band edge and HSE06's. Both limits lie beyond r²SCAN's own band edges, so such a state could pin the Fermi level sooner. A hole or an electron in a wide orbital that is made of a band's own states is taken to move with that band's edge from r²SCAN to HSE06. The formation energies above include that change, which is 0.17 eV for the Sb vacancy (2+, spin 1/2), 0.34 eV for interstitial Al (3+), 0.17 eV for interstitial Al (2+, spin 1/2), 0.34 eV for the Sb vacancy (−), 0.17 eV for the Sb vacancy (2−, spin 1/2) and 0.17 eV for interstitial Sb (2−, spin 1/2)."]}, "run_times": {"this_property": ["Our DFT code, r²SCAN single point, 2 runs (4 atoms): 5 s (108 k-points) and 8 s (392 k-points) on 4 vCPUs (AMD EPYC).", "Our DFT code, r²SCAN single point with band energies, 4 runs (4 atoms, 196 k-points): from 6 s (bands at 4 k-points) to 12 s (bands at 98 k-points) on 4 vCPUs, summing to 32 s.", "Our DFT code, HSE06 single point with band energies (4 atoms, 108 k-points, bands at 1 k-point): 20 s on 16 vCPUs (AMD EPYC).", "Our DFT code, r²SCAN DFPT Γ-point phonons, permittivity and Born charges with their ground state (4 atoms, 392 k-points, further k-points of its own for the field's response): 2.6 min on 4 vCPUs (Intel Xeon 6975P-C).", "pydefect, finite-size charge corrections, 76 runs: 2 to 3 s each on 4 vCPUs, summing to 2.6 min.", "Its runs, timed or not, include those on the perfect crystal, and any on an element, but not those behind its hull of competing phases."]}}